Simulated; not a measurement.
{"formula": "Ca5Ge5Si2", "space_group": "C2/m", "property": "optical response and colour of a metal", "method": {"name": "r²SCAN", "program": "dft", "known_error": "In our tests on 21 metals, its reflectance near 633 nm missed the measured one by 4 percentage points in the median, but by 19 to 28 in copper, TiN and AuAl₂, and in an earlier test by 38 in VN."}, "notes": ["The spectrum is that of independent particles, without local fields or spin–orbit coupling. The free electrons' damping isn't calculated, but taken as 0.1 eV. The transitions between bands are smeared by 0.1 eV, and their lifetimes, which would smooth peaks and dips, are left out.", "A reflectance is a flat surface's at normal incidence, and the colour is that of its mirror reflection in daylight. They and ε are means over polarisations. The film is free-standing and has that mean ε, and the sunlight is AM1.5G. The sphere is far smaller than the wavelength, and a value for a range is a mean over photon energy.", "The lowest plasmon is taken as the first energy at which ε₁ rises through zero with an ε₂ under 2, or under 5 if that zero is sharp. The strongest peak of energy loss can lie far higher. Over 8 eV ε₁ often grazes zero, so the plasmon can be many eV wide, and another zero could have counted. Its energy hasn't been tested against measurement."], "values": {"unscreened_plasma_energy_of_free_electrons_eV": 3.0, "least_unscreened_plasma_energy_over_polarisations_eV": 1.91, "polarisation_of_plasmon_and_onset": "in the direction in which the crystal conducts best", "lowest_plasmon_eV": 13.87, "interband_onset_eV": null, "reflectance_percent": {"450 nm": 47, "550 nm": 47, "633 nm": 48, "650 nm": 48}, "permittivity_at_633_nm": {"ε1": 6.1, "ε2": 19}, "interband_ε2": {"0.5 eV": 23, "0.75 eV": 22, "1 eV": 21, "1.25 eV": 17, "1.5 eV": 16, "2 eV": 19, "3 eV": 14, "5 eV": 6.9}, "colour_CIELAB": {"L*": 75, "a*": 0, "b*": 0, "C*": 0}, "sunlight_absorbed_by_an_opaque_piece_percent": 49, "daylight_through_a_10_nm_film_percent": 24, "width_of_hyperbolic_range_eV": 0.0, "absorption_of_a_small_sphere_in_water_um2_per_um3": {"400 to 700 nm": 15, "700 to 1350 nm": 6.9}, "mean_interband_ε2_from_800_to_2500_nm": 19}, "structure": {"cell": {"a": 14.821, "b": 4.278, "c": 11.541, "beta": 130.28}, "sites": [["Ca", "2a", 0, 0, 0], ["Ca", "4i", 0.1099, 0, 0.4272], ["Ca", "4i", 0.2027, 0, 0.8325], ["Ge", "2d", 0, 0.5, 0.5], ["Ge", "4i", 0.2506, 0, 0.3132], ["Ge", "4i", 0.446, 0, 0.1769], ["Si", "4i", 0.3633, 0, 0.747]], "relaxed_in": "r²SCAN", "starting_structure": "a calculated one from the Alexandria database"}, "ground_state": {"method": "r²SCAN", "program": "dft", "energy_above_hull_meV_per_atom": 113, "magnetic_order": "none"}, "notes_on_the_results": {"notes": ["The free electrons' plasma energy is 3.00 eV (3.5 along b, 3.3 at 14° from c and 1.9 at 54° from a). The plasmon is given for light polarised in the direction in which the crystal conducts best. That polarisation's ε₁ first rises through zero at 1.36 eV, but with an ε₂ of 10 that is too damped to count as a plasmon. The lowest zero that is sharp, or has little loss, is the plasmon at 13.87 eV.", "Up to 8 eV, the mean ε₂ of the transitions between bands has a local peak of 20 at 2.0 eV. For light polarised in the direction in which the crystal conducts best, the ε₂ of the transitions between bands is already over 1 at 0.3 eV, the lowest energy that is looked at, so no onset is given. A clear window, in which it stays under 1 just above the plasmon, is looked for only where the plasmon lies under 5 eV.", "At 633 nm, by axis, ε is 0.03 + 15i at 5° from c, 2.4 + 10i along b and 16 + 32i nearly perpendicular to the bc plane. Depending on the polarisation, the reflectance runs from 39 to 57%, a contrast of 18 points.", "The absorption of a small sphere of it in water has no strong, clear peak between 0.5 and 5 eV, but rises to 70 μm² per μm³ by 5 eV. The sphere's plasmon needs ε₁ near −3.5 and a small ε₂.", "From 3.89 eV to 5.31 eV, ε₁ is negative for one polarisation and positive for another, and that is the widest of several such stretches. But to count as hyperbolic it has to be larger in size than ε₂ in both, and no such range is 0.05 eV wide. Within that stretch it comes nearest at 4.72 eV, where ε is −3.8 + 6.9i at 29° from a and 1.5 + 5.9i at 11° from c."]}, "run_times": {"this_property": ["r²SCAN single point with independent-particle optics (12 atoms, 240 k-points, 169 bands, k·p interpolation between the k-points): 2.1 min on 16 vCPUs (Intel Xeon)."]}}